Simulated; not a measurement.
{"formula": "Gd2Ge2O7", "space_group": "C2/m", "property": "Mössbauer parameters", "of": {"nucleus": "155Gd"}, "method": {"name": "r²SCAN", "program": "dft", "known_error": "In our tests its isomer shifts missed 17 measured ones by 0.02 mm/s on average, of a range of 0.7."}, "notes": ["The parameters are for atoms at rest. Velocities are for the γ ray of 86.5 keV. The coupling is eQVzz, for the ground level's tabulated quadrupole moment Q of +1270 mb (Stone, IAEA, INDC(NDS)-0833, 2021).", "The isomer shift is against a source in SmPd₃, from the density at the nucleus by a straight line that is fitted to the measured shifts of 17 sites. Thirteen of those sites are in closely related silicides, and none is in an oxide. In our tests on three metals, Vzz was 0.4 to 1.6 times the measured one.", "Spin–orbit coupling is left out, which can move the gradients at and beside Gd. In our tests it moved some heavy elements' by next to nothing, and Bi's in Bi₂Se₃ by over half.", "The gradients are those of the magnetic state, whose order, uneven filling of the orbitals or slight distortion can give a site a gradient or an asymmetry that the structure's symmetry forbids.", "Where the asymmetry is near 1, the signs and Vzz's axis say little.", "The remaining notes are on the crystal's structure and ground state.", "The gap in r²SCAN is typically 20 to 30% too narrow, by our tests.", "r²SCAN can choose the wrong magnetic order, or give one to a crystal that really has none."], "caution": "The crystal's structure or ground state is in some doubt; see the notes after the results.", "structure": {"cell": {"a": 7.114, "b": 9.245, "c": 4.968, "beta": 101.85}, "sites": [["Gd", "4g", 0, 0.3043, 0], ["Ge", "4i", 0.2268, 0, 0.4124], ["O", "2c", 0, 0, 0.5], ["O", "4i", 0.3937, 0, 0.7232], ["O", "8j", 0.2405, 0.1559, 0.2171]], "relaxed_in": "r²SCAN", "starting_structure": "a calculated one from the Alexandria database"}, "values": {"sites": {"Gd": {"isomer_shift_mm_per_s": 0.52, "quadrupole_coupling_mm_per_s": 7.47, "Vzz_1e21_V_per_m2": 17.0, "asymmetry": 0.87, "Vzz_axis": "along c"}}}, "ground_state": {"method": "r²SCAN", "program": "dft", "energy_above_hull_meV_per_atom": 18, "magnetic_order": "antiferromagnetic"}, "notes_on_the_results": {"notes": ["No hyperfine field is given, since in our tests at Eu and Gd its contact part was 3 to 8 times the whole measured field.", "The remaining notes are on the crystal's structure and ground state.", "The crystal lies 18 meV per atom above another structure of this formula, one from OQMD in space group P4_12_12.", "Another structure of this formula, a measured one (COD 1528084) in space group P1, lies 11 meV per atom below the crystal."]}, "run_times": {"this_property": ["r²SCAN single point with electric field gradients (11 atoms, 256 k-points, spin-polarised): 36 s on 16 vCPUs (AMD EPYC)."]}}